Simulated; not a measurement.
{"formula": "Mn3P", "space_group": "I-4", "property": "vacancy", "of": {"defect": "P vacancy", "charge": 0}, "method": {"name": "r²SCAN supercell, relaxed in a fixed cell", "program": "dft", "known_error": "In 25 pure metals the vacancy's energy was 0.3 eV from the measured one on average and up to 1.1 eV off; no alloy or metallic compound was checked, and of magnetic compounds only two oxides, whose O vacancies were 0.3 and 0.9 eV too high."}, "notes": ["It is in an antiferromagnetic supercell of 64 atoms that repeats every 9.3 Å.", "In the compound the chemical potential of P is at most its element's, and wherever it is lower, the vacancy costs less by as much.", "The remaining notes are on the crystal's structure and ground state.", "A real form can lie above another if it is made at high pressure or temperature. DFT can also misrank two forms, as r²SCAN puts rutile above anatase, and hcp Co above bcc.", "A non-collinear magnetic order, of which none was calculated, may be lower.", "r²SCAN can give a metal moments that are too large, or that the real one lacks, and can choose the wrong order.", "r²SCAN's large moments on Mn made several metals' volumes over 5% too large in our tests."], "caution": "The crystal's structure or ground state is in some doubt; see the notes after the results.", "values": {"formation_energy_with_its_atom_put_in_its_element_eV": 2.75, "the_same_with_no_atom_moved_eV": 2.92, "element_as": "black P (space group Cmce; measured enthalpies usually start from red P or else from white P, which lies higher)", "change_of_net_moment_muB": 1.1}, "structure": {"cell": {"a": 9.478, "c": 4.671}, "sites": [["Mn", "8g", 0.0327, 0.1439, 0.2382], ["Mn", "8g", 0.0794, 0.6054, 0.0075], ["Mn", "8g", 0.178, 0.7188, 0.4931], ["P", "8g", 0.0414, 0.2038, 0.7359]], "relaxed_in": "r²SCAN", "starting_structure": "a measured one from the Crystallography Open Database"}, "ground_state": {"method": "r²SCAN", "program": "dft", "energy_above_hull_meV_per_atom": 24, "magnetic_order": "antiferromagnetic"}, "notes_on_the_results": {"notes": ["Relaxing moves the nearest atoms: 9 Mn by between 0.16 Å inwards and 0.04 Å outwards.", "A learned potential (PET-OMat) gave DFT its first guess, and found no other low minimum by pushing the atoms around this vacancy.", "The remaining notes are on the crystal's structure and ground state.", "Its volume ends 8% larger than in the measured structure from which it began, which is beyond the usual error.", "Another structure of this formula, one built by analogy with a form of V₃P, in space group P4_2/n, lies 21 meV per atom below the crystal."]}, "run_times": {"this_property": ["The learned potential PET-OMat, relaxations of a supercell with a vacancy (63 atoms, 1 defect position): 25 s on 16 vCPUs (Intel Xeon).", "r²SCAN relaxation in a fixed cell, 2 runs (3×3×3 k-mesh, spin-polarised): 2.9 min (64 atoms, 4 steps) and 3.7 min (63 atoms, 5 steps) on 16 vCPUs (AMD EPYC).", "r²SCAN single point, 4 runs (spin-polarised): from 16 s (32 atoms, 54 k-points) to 11 min (63 atoms, 180 k-points) on 16 vCPUs (AMD EPYC), summing to 15 min.", "Together these used 5.8 vCPU-hours.", "Its runs, timed or not, include those on the perfect crystal, but not any shared ones behind its element's energy."]}}